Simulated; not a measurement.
{"film": "amorphous InGaZnO₄", "defect": "an oxygen vacancy", "method": "Plane-wave PAW DFT in VASP 6.6.1, with the potentials In_d, Ga_d_GW, Zn, O and H, at 450 eV, in a periodic amorphous cell of about 72 metal atoms, made self-consistent at the one k-point (¼, ¼, ¼). Each run begins with a rough one in PBEsol, which in a charged cell gives a BRMIX warning, as it starts from neutral atoms. Every run is a single point at a structure that r²SCAN relaxed in our DFT code, in a cell that a learned potential had quenched. A defect's structure is a minimum from a search about one site. It needn't be the lowest there, nor its charge the stable one. The cell has one defect for about 100 O, and a uniform background cancels any charge. Its O are matched to the perfect film's by the least movement, which also names any vacant site, and a distance from the defect is from the nearest of that site and its H. r²SCAN and LAK are meta-GGAs, and HSE06 is a screened hybrid. A shift is a core electron's binding energy, as XPS sees it, less its element's mean in the perfect cell. An initial-state shift has no hole, and is that of the depth of r²SCAN's 1s level, for the metals too. A shift with the hole comes from the cost in total energy of taking an electron from one atom's O 1s, In 3d, Ga 2p or Zn 2p shell and out of the cell, while the valence electrons relax, without spin, and the atoms and the other core electrons are held. That cost less the 1s level's depth is set against its mean over eight O, or two atoms of that metal, drawn at random from the perfect cell, and the difference is added to the initial-state shift. A defect's cell is aligned with the perfect one on the levels of the half of the atoms that lie furthest from the defect. The atoms described are any hydroxyl's O, the nearest metal to any H on metal and, where electrons are trapped, the nearby metal or pair of metals whose spheres gain most s electrons in r²SCAN. Beside an H, those must also match the metals that hold the electrons in our DFT code. If that leaves no O or no metal, the most changed one is added, which is that within 4 Å whose 1s level the defect moves most, up or down. In, Ga and Zn count as bonded to O within 2.65, 2.35 and 2.5 Å, and to H within 2.45, 2.2 and 2.25, and H to O within 1.3.", "film's_making": "The film is modelled by 8 cubic, periodic and stoichiometric cells of 168 atoms, with no surface and no hydrogen of their own. A learned potential cooled each from a melt, at 10 K/ps from 1,900 to 700 K, at no pressure. r²SCAN relaxed the cells to zero pressure, though a cube keeps a shear stress of about 1 GPa, and aged them: it put a vacancy (neutral, and +2) or a proton at each O, or a hydride beside each metal atom, relaxed, undid that and relaxed again, and kept any form that was over 0.04 eV lower with no O–O or metal–metal bond. A wider search can still find lower ones. A sputtered or ALD film isn't made so, and its structure may differ.", "known_errors": "An initial-state shift can have the wrong sign beside a defect: in our first 450 or so defects, r²SCAN's hole added 0.4 to 1.0 eV at a hydroxyl, and took 0.3 to 1.0 eV from a metal with trapped electrons, 0.2 ± 0.1 from a hydride's metal and 0.1 ± 0.2 from an O beside a vacancy. Beside a charged defect that was alone, with no free carriers, the shifts would be roughly 0.2 eV higher for each positive charge and lower for each negative one, which can be 100% of them, and that isn't added. The few drawn atoms leave the zero of the shifts with a hole unsure by about 0.04 eV, or 8% of a shift of 0.5 eV. In five defects' cells, a cutoff of 600 eV or four k-points moved r²SCAN's shifts by at most 0.01 eV, or 2% of their mean size. Between gases, such shifts were within about 5% of those of PySCF with all electrons, though each metal had only two or three gases. No larger cell was tried, and no second code has repeated a film.", "lab_check": "Against hydroxyls' measured O 1s shifts in eight crystalline hydroxides and oxyhydroxides, r²SCAN's were 14% (0.16 eV) off on average, mostly too small, which passes our bar of 25%. LAK's and HSE06's were 12% off. In amorphous InGaZnO₄, ZnGa₂O₄ and ZnAl₂O₄, seven separations of O 1s from a metal's line, less the same in that metal's own oxide, were 92% (0.23 eV) off in r²SCAN, which misses that bar, though the sources themselves scatter by 0.1 to 0.3 eV. The shifts of metal–metal bonds in GaSe and InSe had the right sign and were 33% too small, but are too few for a test. No shift at a vacancy or a hydride was checked.", "series": "XPS shifts: oxygen vacancies in amorphous InGaZnO₄", "cell": {"name": "cell 1, site 98", "atoms_with_no_defect": "In24 Ga24 Zn24 O96", "side_Å": 12.93, "film's_density_g/cm³": 5.84}, "charge": "0", "metals_about_the_vacant_site_in_the_perfect_film": "InGaZn", "atoms_within_4_Å_of_the_defect_or_described_below,_by_their_numbers_in_this_cell,_xyz_in_Å": "the vacant site: 0.00 0.00 0.00; Zn 59: 1.42 0.16 0.76; Ga 42: -0.01 0.76 -1.70; In 15: -0.57 -1.83 -0.23; Ga 31: -2.18 0.25 1.40; O 130: -2.50 -0.84 0.02; O 112: -0.89 -0.96 -2.36; O 158: 0.72 2.53 -0.70; O 140: -1.79 1.99 0.91; O 150: 0.92 1.81 2.09; Ga 41: -0.11 2.81 0.92; O 162: -1.69 1.64 -1.89; O 163: -1.22 -0.31 2.87; O 111: 3.02 0.84 -0.11; O 108: 1.19 -2.83 -0.78; O 124: 2.06 -1.06 2.17; O 96: -0.06 -3.08 1.77; O 165: 0.39 1.47 -3.39; In 4: 0.50 -1.86 3.35; Zn 53: -2.80 0.21 -2.70; O 125: 2.69 -0.17 -2.92; O 144: -1.94 -3.48 -0.01", "about_this_form": ["In r²SCAN this form's highest filled level lies 0.3 to 0.7 eV under the conduction edge. "], "atoms": [{"line": "O 1s of atom 144", "is": "the most changed O within 4 Å", "neighbours_(and_how_many_O_each_metal_has)": "Zn at 1.94 Å (4 O), Zn at 2.04 Å (4 O), In at 2.16 Å (5 O), In at 2.17 Å (6 O)", "from_the_defect_Å": 3.98, "in_the_perfect_film": "Zn at 1.97 Å (4 O), Zn at 2.03 Å (4 O), In at 2.11 Å (6 O), In at 2.19 Å (6 O)", "moved_from_there_Å": 0.12, "initial-state_shift_in_r²SCAN_eV": -0.64, "of_which_the_change_from_the_perfect_film_eV": -0.26, "shift_with_the_hole_eV": {"r²SCAN": -0.76, "LAK": -0.82, "HSE06": -0.81}}, {"line": "Ga 2p of atom 42", "is": "a metal with a share of the trapped electrons", "neighbours": "O at 1.88, 1.90, 2.05 and 2.16 Å; nearest metal Zn at 2.91 Å", "from_the_defect_Å": 1.86, "in_the_perfect_film": "O at 1.86, 1.88, 1.89, 2.09 and 2.11 Å; nearest metal Zn at 2.96 Å", "moved_from_there_Å": 0.11, "s_electrons_gained_in_r²SCAN": 0.06, "initial-state_shift_in_r²SCAN_eV": 0.14, "of_which_the_change_from_the_perfect_film_eV": 0.14, "shift_with_the_hole_eV": {"r²SCAN": -0.53, "LAK": -0.53, "HSE06": -0.56}}], "other_atoms_within_4_Å": {"columns": "the atom (and its neighbours), its distance from the defect in Å, its initial-state shift in r²SCAN, and the change in that from the perfect film, in eV", "rows": ["Zn 59 (3 O, was 4 O) 1.62 0.57 0.82", "In 15 (5 O, was 6 O) 1.93 -0.06 0.20", "Ga 31 (4 O) 2.60 -0.26 -0.21", "O 130 (InGaZn, was InGaZn2) 2.64 -0.28 -0.21", "O 112 (InGa2Zn) 2.70 -0.17 0.01", "O 158 (Ga3) 2.72 0.06 0.01", "O 140 (InGa2, was InGa2Zn) 2.83 0.16 0.02", "O 150 (In2GaZn) 2.91 0.22 -0.13", "Ga 41 (4 O) 2.96 -0.12 -0.06", "O 162 (In2GaZn) 3.02 -0.33 -0.01", "O 163 (In2GaZn) 3.13 -0.01 -0.03", "O 111 (InGaZn) 3.14 -0.17 -0.07", "O 108 (InGaZn) 3.17 -0.36 -0.03", "O 124 (In2Zn) 3.17 -0.38 -0.10", "O 96 (In3Zn) 3.55 -0.56 -0.08", "O 165 (InGaZn) 3.72 -0.60 -0.09", "In 4 (5 O) 3.86 -0.29 -0.06", "Zn 53 (5 O) 3.90 -0.36 -0.08", "O 125 (GaZn2) 3.97 -0.29 -0.09"]}, "initial-state_shifts_in_r²SCAN_of_the_cell's_95_O": {"mean_change_from_the_perfect_film_of_the_14_within_4_Å_eV": -0.08, "greatest_eV": {"here": 0.9, "at_the_same_sites_in_the_perfect_film": 0.9}, "number_over_+0.8_eV": {"here": 1, "at_the_same_sites_in_the_perfect_film": 1}}, "mean_seconds_for_one_hole_on_16_vCPUs,_with_the_last_two_starting_from_r²SCAN's_orbitals": {"the start in PBEsol": 374, "r²SCAN": 498, "LAK": 614, "HSE06": 3578}, "run_times": ["r²SCAN ground state, with core levels and field gradients, in VASP, 2 runs (167 to 168 atoms): 577 to 1,270 s each on 16 vCPUs (AMD EPYC).", "single points with a core hole in r²SCAN, then LAK, then HSE06, in VASP, 2 runs (167 atoms): 4,774 to 5,355 s each on 16 vCPUs (AMD EPYC).", "LAK ground state, with core levels and field gradients, in VASP (167 atoms): 562 s on 16 vCPUs (AMD EPYC).", "HSE06 ground state, with core levels and field gradients, in VASP (167 atoms): 3,157 s on 16 vCPUs (Intel Xeon)."]}